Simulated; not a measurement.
{"material": "amorphous SiO₂/largely crystalline HfO₂ with an oxide layer of 75% Sn and 25% C", "family": "dipole layers between amorphous silica and largely crystalline hafnia", "design": {"dopant": "C", "codopant": "Sn", "share": 75}, "added_cations_1e14_per_cm2": {"C": 1.81, "Sn": 5.44}, "method": "Learned potentials made this structure. NEP89 quenched the two films, and PET-MAD relaxed them, and then, with every mass set to 25 u, melted the middle of the stack at 5000 K, held it at 3200 K for 4.5 ps, cooled it to 1400 K in 9 ps and then to 100 K, and relaxed it. r²SCAN at 500 eV (PAW, Γ point, dipole correction) then relaxed it for up to 12 steps, towards 0.12 eV/Å. Atoms tagged 0 stayed where the potentials put them, and those tagged 2 moved as one body. The undoped stacks' and crystalline oxides' values were calculated beforehand in the DFT code, with the same PAW files. A threshold shift is the vacuum step of a blank, which is the same stack with a layer of HfO₂, less this stack's. In trials with C alone, no chain of bonds joined the silica to the hafnia in 12 of 16 cells. The shift of such a cell is that of two separate faces with the oxide between them, and not of a bonded gate stack. About half of the carbon was free CO₂.", "check_against_measurements": "This method missed its check: for six elements, differences between mean shifts were 0.32 V off, where 0.25 was allowed and predicting no change gives 0.44. That supports a large change's direction, and not its size. The other quantities are unchecked. No measured shift was compared for C. No measured shift was compared for Sn.", "limits": "There is no silicon channel, gate metal or fixed charge, and the layer was put at the interface by hand. The potentials have no explicit long-range electrostatics. PET-MAD's energies favour large dipoles more than r²SCAN's do, so it probably exaggerates differences between layers. The slab's free faces can set its gap. The melt's height is fixed by an assumed volume for each oxide, which the added thickness mostly repeats.", "note": "This is one small glass. Its step scatters from glass to glass by 0.6 to 1.2 V, depending on the layer, so only the mean of many is a prediction. A state's shares are as the DFT code divides it among the atoms, and another division would give other shares.", "zero_of_the_shifts": "The blank only adds HfO₂ to HfO₂, which should shift nothing, yet its vacuum step lies 0.26 ± 0.05 V from that of the stack with no layer, for an unknown cause. So the zero of these shifts is unsure by about that much, and those from the blank were mostly more negative than the measured ones. This layer's mean shift is negative from the blank and positive from the stack with no layer, so the calculation doesn't show which way it moves a threshold.", "threshold_shift_of_all_cells_V": {"mean": -0.036, "standard_error": 0.083, "cells": 109, "mean_from_the_stack_with_no_layer": 0.243}, "r2SCAN": {"vacuum_step_hafnia_less_silica_eV": -2.366, "slab_gap_eV": 2.007, "highest_filled_state_shares": {"Si": 0.0, "O": 0.95, "Hf": 0.01, "Sn": 0.01, "C": 0.03}, "lowest_empty_state_shares": {"Si": 0.01, "O": 0.57, "Hf": 0.04, "Sn": 0.37, "C": 0.0}, "threshold_shift_V": 0.886, "largest_force_left_eV_per_angstrom": 0.069, "dopants": {"C": {"effective_coordination_number": 2.8, "oxygen_bond_angstrom": 1.278, "share_of_its_oxygens_on_Si": 0.0, "share_of_its_oxygens_on_Hf": 0.33}, "Sn": {"effective_coordination_number": 4.52, "oxygen_bond_angstrom": 2.001, "share_of_its_oxygens_on_Si": 0.35, "share_of_its_oxygens_on_Hf": 0.43}}, "Si_O_Si_bridges": 42, "oxygens_on_one_Si": 12, "O_O_bonds": 0}, "structure_from_the_learned_potentials": {"cell_angstrom": [10.5, 10.5, 30.0], "elements": "Si O Si O O O O O O Si O O Si O O O Si O O O Si O O O Si O O O O O Si O Si Si Si Si Si Si O O O O O Si Si O O O Si O O Si O Si Si O O Si O Si O O O O Si O O O O O Si O O Hf O O O O O O O O Hf Hf O Hf O O Hf O O O O O O O O O Hf Hf Hf Hf Hf Hf Hf O Hf O O O O O Hf Hf Hf Hf O O O Hf O O O Hf O O O Hf O O O O O Hf Hf O O O O Hf O Hf O O O O Sn O O O O O O Sn O C O Sn Sn Sn O O C O O O O Sn", "tags": "001010011000010001111111000001010000111000110110110101100110010001101110211221221112112121212112221212111221111211212211222211222212122112121221111111111111111111111111", "positions_angstrom": [[4.132, 8.754, 6.119], [2.688, 8.373, 5.417], [10.352, 9.141, 12.37], [7.721, 10.191, 6.48], [1.084, 8.572, 11.513], [3.812, 10.216, 6.727], [1.936, 1.716, 6.237], [3.892, 3.181, 10.278], [3.815, 9.553, 13.288], [5.612, 3.394, 6.831], [0.353, 2.418, 8.327], [10.269, 0.332, 6.833], [8.254, 7.881, 8.654], [9.367, 3.019, 10.489], [8.756, 3.938, 8.089], [3.432, 5.638, 8.537], [9.342, 2.672, 8.92], [1.594, 1.909, 10.83], [5.136, 7.538, 14.374], [6.331, 2.553, 10.849], [3.685, 8.06, 13.974], [5.862, 5.196, 10.472], [7.836, 2.273, 12.895], [1.648, 6.287, 10.423], [0.407, 1.832, 6.789], [3.043, 1.366, 8.507], [9.001, 9.326, 8.637], [4.945, 4.82, 6.407], [0.233, 7.231, 5.738], [8.164, 8.903, 16.903], [9.237, 6.753, 6.177], [2.976, 7.165, 12.777], [8.638, 3.799, 6.462], [2.546, 6.866, 9.162], [3.883, 5.871, 6.982], [1.753, 7.31, 6.264], [2.277, 7.506, 11.375], [6.582, 1.566, 12.137], [3.78, 0.591, 11.014], [9.83, 2.774, 5.962], [2.514, 5.866, 6.087], [5.71, 3.415, 8.435], [0.25, 2.618, 13.177], [1.77, 9.006, 18.974], [7.04, 8.724, 6.261], [6.798, 3.748, 15.201], [2.707, 7.875, 15.288], [8.46, 1.379, 8.443], [5.446, 3.646, 10.023], [0.125, 0.227, 12.422], [4.424, 7.41, 7.007], [7.374, 9.037, 12.272], [5.634, 8.903, 5.457], [6.957, 6.306, 11.068], [1.135, 1.487, 12.341], [9.16, 6.843, 7.8], [8.917, 5.226, 5.749], [3.077, 1.765, 10.101], [7.887, 6.959, 9.908], [3.354, 1.25, 6.938], [6.888, 8.104, 7.782], [7.984, 6.616, 15.416], [7.098, 3.296, 6.165], [4.581, 2.198, 6.427], [8.854, 0.055, 7.593], [2.496, 1.263, 13.199], [5.207, 1.411, 13.026], [1.863, 7.658, 7.884], [6.486, 7.723, 11.793], [2.194, 3.136, 15.643], [3.874, 0.543, 12.666], [8.114, 7.74, 5.514], [9.186, 1.546, 24.529], [6.877, 1.294, 19.216], [0.049, 1.731, 20.415], [6.376, 1.544, 24.579], [9.186, 5.048, 24.526], [0.017, 4.964, 20.756], [1.446, 3.295, 22.767], [3.942, 8.544, 24.53], [8.364, 8.47, 20.656], [2.625, 5.115, 20.686], [4.049, 10.489, 20.465], [10.481, 10.293, 24.156], [7.531, 3.217, 19.256], [1.217, 4.755, 19.069], [3.937, 1.551, 24.525], [7.971, 5.151, 20.884], [7.814, 1.545, 23.056], [2.872, 1.545, 21.019], [3.978, 6.794, 22.57], [9.524, 3.964, 15.818], [9.192, 8.546, 24.529], [5.647, 7.037, 19.586], [10.326, 0.917, 15.803], [3.934, 5.048, 24.53], [6.376, 5.044, 24.58], [3.971, 3.302, 22.57], [1.712, 7.1, 16.773], [5.231, 6.795, 24.156], [9.086, 5.416, 17.058], [2.565, 5.046, 23.054], [9.272, 3.281, 20.393], [9.338, 6.634, 20.34], [6.464, 5.005, 19.282], [6.697, 3.295, 22.766], [10.483, 6.795, 24.151], [0.573, 9.066, 20.075], [8.775, 0.178, 18.746], [3.249, 8.579, 20.997], [5.129, 4.936, 20.801], [9.223, 3.294, 22.572], [3.904, 6.741, 20.452], [3.886, 3.288, 20.356], [7.813, 5.045, 23.055], [6.94, 8.365, 18.709], [9.226, 10.294, 22.572], [1.127, 5.046, 24.577], [2.535, 7.549, 18.774], [9.708, 10.496, 20.575], [1.126, 1.544, 24.583], [6.383, 8.546, 24.581], [6.7, 10.294, 22.764], [5.226, 3.295, 24.153], [5.933, 9.902, 19.578], [8.03, 6.476, 18.726], [6.702, 6.796, 22.769], [5.234, 10.293, 24.154], [1.45, 10.296, 22.767], [3.976, 10.292, 22.573], [2.462, 3.145, 18.804], [9.226, 6.796, 22.569], [5.486, 10.328, 15.724], [2.569, 8.546, 23.056], [2.562, 1.546, 23.056], [5.239, 1.726, 20.26], [4.886, 3.826, 18.601], [1.452, 6.797, 22.762], [2.364, 5.316, 17.381], [10.477, 3.294, 24.156], [8.054, 1.39, 20.953], [7.818, 8.545, 23.057], [1.133, 8.544, 24.579], [5.836, 7.939, 17.199], [9.956, 3.916, 18.486], [0.029, 6.471, 15.907], [9.697, 10.094, 17.025], [0.046, 6.431, 18.515], [6.355, 1.168, 17.285], [4.946, 4.642, 16.086], [3.303, 7.95, 10.148], [6.89, 10.495, 11.716], [8.907, 8.838, 11.702], [6.609, 8.296, 15.443], [7.859, 5.471, 12.135], [6.231, 4.354, 16.069], [6.938, 4.878, 17.141], [3.568, 3.493, 17.022], [0.379, 2.73, 15.226], [9.481, 6.632, 14.129], [7.537, 9.05, 13.881], [0.893, 9.028, 17.502], [5.374, 0.835, 16.462], [4.312, 1.563, 16.458], [10.191, 5.066, 13.223], [10.353, 8.375, 13.815], [2.811, 10.217, 18.942], [8.985, 3.768, 12.276]]}, "structure_after_r2SCAN": {"cell_angstrom": [10.5, 10.5, 30.0], "elements": "Si O Si O O O O O O Si O O Si O O O Si O O O Si O O O Si O O O O O Si O Si Si Si Si Si Si O O O O O Si Si O O O Si O O Si O Si Si O O Si O Si O O O O Si O O O O O Si O O Hf O O O O O O O O Hf Hf O Hf O O Hf O O O O O O O O O Hf Hf Hf Hf Hf Hf Hf O Hf O O O O O Hf Hf Hf Hf O O O Hf O O O Hf O O O Hf O O O O O Hf Hf O O O O Hf O Hf O O O O Sn O O O O O O Sn O C O Sn Sn Sn O O C O O O O Sn", "tags": "001010011000010001111111000001010000111000110110110101100110010001101110211221221112112121212112221212111221111211212211222211222212122112121221111111111111111111111111", "positions_angstrom": [[4.132, 8.754, 6.119], [2.688, 8.373, 5.417], [10.212, 9.206, 12.197], [7.721, 10.191, 6.48], [0.927, 8.595, 11.349], [3.812, 10.216, 6.727], [1.936, 1.716, 6.237], [3.832, 3.264, 10.235], [3.742, 9.594, 13.159], [5.612, 3.394, 6.831], [0.353, 2.418, 8.327], [10.269, 0.332, 6.833], [8.254, 7.881, 8.654], [9.314, 3.019, 10.483], [8.756, 3.938, 8.089], [3.432, 5.638, 8.537], [9.342, 2.672, 8.92], [1.55, 1.967, 10.752], [5.006, 7.529, 14.177], [6.268, 2.691, 10.878], [3.564, 8.118, 13.842], [5.813, 5.271, 10.442], [7.759, 2.28, 12.888], [1.58, 6.29, 10.365], [0.407, 1.832, 6.789], [3.043, 1.366, 8.507], [9.001, 9.326, 8.637], [4.945, 4.82, 6.407], [0.233, 7.231, 5.738], [7.997, 8.985, 16.648], [9.237, 6.753, 6.177], [2.771, 7.204, 12.732], [8.638, 3.799, 6.462], [2.546, 6.866, 9.162], [3.883, 5.871, 6.982], [1.753, 7.31, 6.264], [2.132, 7.535, 11.309], [6.477, 1.642, 12.107], [3.752, 0.679, 10.972], [9.83, 2.774, 5.962], [2.514, 5.866, 6.087], [5.71, 3.415, 8.435], [0.145, 2.644, 13.038], [1.59, 9.072, 18.674], [7.04, 8.724, 6.261], [6.67, 4.234, 14.638], [2.599, 8.028, 15.157], [8.46, 1.379, 8.443], [5.384, 3.725, 9.992], [0.044, 0.271, 12.277], [4.424, 7.41, 7.007], [7.234, 9.168, 12.1], [5.634, 8.903, 5.457], [6.877, 6.392, 11.029], [1.054, 1.527, 12.232], [9.16, 6.843, 7.8], [8.917, 5.226, 5.749], [3.041, 1.838, 10.06], [7.896, 6.956, 9.909], [3.354, 1.25, 6.938], [6.888, 8.104, 7.782], [7.88, 6.734, 15.16], [7.098, 3.296, 6.165], [4.581, 2.198, 6.427], [8.854, 0.055, 7.593], [2.39, 1.284, 13.124], [5.12, 1.466, 13.018], [1.863, 7.658, 7.884], [6.366, 7.835, 11.653], [2.051, 3.25, 15.376], [3.791, 0.608, 12.61], [8.114, 7.74, 5.514], [9.048, 1.651, 24.175], [6.728, 1.419, 18.856], [-0.088, 1.837, 20.105], [6.239, 1.648, 24.225], [9.049, 5.153, 24.173], [-0.132, 5.064, 20.421], [1.309, 3.399, 22.414], [3.804, 8.649, 24.176], [8.186, 8.561, 20.303], [2.475, 5.204, 20.364], [3.893, 10.589, 20.103], [10.343, 10.398, 23.802], [7.391, 3.336, 18.907], [1.087, 4.833, 18.748], [3.799, 1.656, 24.171], [7.831, 5.249, 20.542], [7.676, 1.65, 22.702], [2.733, 1.643, 20.669], [3.84, 6.898, 22.216], [9.29, 3.977, 15.517], [9.054, 8.651, 24.176], [5.516, 7.147, 19.329], [10.253, 0.974, 15.564], [3.796, 5.153, 24.177], [6.238, 5.149, 24.226], [3.834, 3.406, 22.216], [1.513, 7.154, 16.496], [5.093, 6.9, 23.802], [8.915, 5.494, 16.718], [2.427, 5.151, 22.7], [9.125, 3.386, 20.044], [9.203, 6.729, 19.993], [6.313, 5.11, 18.934], [6.559, 3.4, 22.412], [10.346, 6.9, 23.798], [0.4, 9.126, 19.788], [8.642, 0.313, 18.41], [3.102, 8.683, 20.654], [4.986, 5.027, 20.46], [9.085, 3.398, 22.218], [3.746, 6.838, 20.108], [3.741, 3.386, 20.018], [7.676, 5.15, 22.702], [6.791, 8.456, 18.44], [9.088, 10.398, 22.218], [0.989, 5.15, 24.223], [2.353, 7.616, 18.494], [9.567, 10.614, 20.233], [0.988, 1.649, 24.229], [6.245, 8.651, 24.228], [6.562, 10.399, 22.41], [5.088, 3.4, 23.8], [5.77, 10.034, 19.201], [7.891, 6.552, 18.39], [6.564, 6.901, 22.415], [5.096, 10.398, 23.8], [1.312, 10.4, 22.414], [3.838, 10.396, 22.219], [2.325, 3.227, 18.474], [9.088, 6.901, 22.216], [5.328, 10.377, 15.545], [2.431, 8.651, 22.702], [2.425, 1.65, 22.703], [5.08, 1.838, 19.875], [4.732, 3.958, 18.26], [1.315, 6.902, 22.408], [2.258, 5.409, 17.091], [10.339, 3.398, 23.802], [7.905, 1.499, 20.599], [7.68, 8.65, 22.703], [0.995, 8.648, 24.225], [5.697, 7.944, 16.943], [9.851, 3.971, 18.155], [-0.108, 6.451, 15.574], [9.532, 10.157, 16.708], [-0.093, 6.503, 18.175], [6.254, 1.377, 16.914], [4.772, 4.71, 15.691], [3.248, 7.965, 10.161], [6.74, 10.614, 11.554], [8.758, 8.969, 11.524], [6.469, 8.341, 15.205], [7.787, 5.619, 12.169], [6.077, 4.581, 15.628], [6.766, 4.963, 16.768], [3.446, 3.598, 16.707], [0.24, 2.808, 15.043], [9.294, 6.631, 13.789], [7.368, 9.224, 13.709], [0.693, 9.079, 17.222], [5.236, 0.948, 16.179], [4.162, 1.663, 16.171], [10.159, 5.088, 12.996], [10.153, 8.402, 13.618], [2.618, 10.296, 18.619], [8.867, 3.78, 12.228]]}, "run_times": ["melt and quench of 2 cells with the learned potential PET-MAD, 64 runs (168 atoms): 2,251 to 5,944 s each on 4 vCPUs (AMD EPYC, Intel Xeon).", "r²SCAN relaxation, 119 runs (168 atoms): 182 to 920 s each on 16 vCPUs (AMD EPYC, Intel Xeon).", "HSE06 single point, 4 runs (168 atoms): 528 to 928 s each on 16 vCPUs (AMD EPYC, Intel Xeon)."]}